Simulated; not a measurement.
{"material": "amorphous Si₂₀S₅₃Te₂₇", "nominal_atomic_percent": {"S": 53.0, "Si": 20.0, "Te": 27.0}, "how_its_cells_were_made": "A learned potential (a NEP) cooled 6 melts of about 100 atoms (starting temperature 1200 K) at 0.7 K/ps, under 0.3 GPa, and another, PET-MAD, annealed them. VASP, in r²SCAN+rVV10 without spin, then relaxed each glass's atoms and volume at 0 K. The melts were cooled under a load, which was chosen to bring six trial glasses near their measured densities. So fast a quench leaves more disorder than a real glass has, and the composition may really crystallise or unmix.", "cell": "Number 4 of 6. One cell's values scatter about the glass's.", "atoms_in_the_cell": {"S": 53, "Si": 20, "Te": 27}, "structure": {"method": "A learned potential's quench, last relaxed in r²SCAN+rVV10 by our DFT code.", "cubic_cell_side_angstrom": 14.367, "positions_angstrom": {"S": [[5.63, 10.66, 11.83], [9.64, 6.84, 0.15], [5.05, 13.42, 6.68], [13.57, 9.6, 11.74], [13.08, 12.69, 10.23], [8.31, 10.45, 9.57], [1.36, 8.39, 14.31], [9.53, 2.21, 7.29], [13.16, 12.4, 6.67], [11.5, 3.75, 4.83], [7.74, 4.86, 12.36], [3.4, 0.36, 13.77], [1.03, 3.16, 14.12], [12.39, 6.86, 6.3], [8.45, 2.08, 4.06], [3.04, 4.85, 6.0], [12.97, 1.38, 7.6], [11.99, 4.55, 8.4], [2.68, 9.01, 11.05], [1.44, 4.02, 9.12], [1.8, 13.67, 8.61], [6.88, 11.42, 8.46], [3.62, 11.11, 14.24], [3.66, 6.38, 9.02], [6.67, 9.47, 0.84], [10.87, 3.85, 13.46], [1.22, 1.33, 11.26], [7.79, 13.28, 11.16], [6.6, 0.36, 6.95], [4.67, 2.96, 8.52], [10.4, 13.25, 8.14], [1.96, 5.78, 12.12], [12.42, 9.07, 0.54], [0.13, 7.11, 9.43], [4.58, 7.67, 13.53], [8.09, 5.07, 8.64], [9.98, 0.02, 13.32], [6.82, 1.49, 13.12], [10.22, 6.51, 11.02], [0.82, 10.34, 8.7], [4.62, 0.02, 10.59], [11.62, 9.91, 8.73], [7.04, 12.84, 0.34], [9.12, 10.49, 12.88], [6.68, 7.41, 10.51], [11.91, 5.98, 2.32], [1.84, 12.32, 11.57], [11.14, 0.2, 4.88], [10.76, 1.81, 10.33], [9.65, 10.8, 1.78], [10.33, 9.66, 7.13], [4.05, 3.15, 12.24], [13.03, 6.34, 13.26]], "Si": [[13.78, 8.33, 13.45], [2.34, 2.04, 12.93], [8.1, 10.97, 0.33], [11.75, 7.02, 0.47], [11.87, 14.1, 6.83], [10.22, 2.11, 5.27], [2.61, 7.72, 12.73], [9.69, 5.54, 12.8], [0.68, 8.96, 10.33], [7.67, 11.17, 11.49], [12.08, 11.98, 8.49], [0.75, 12.2, 9.75], [1.82, 5.92, 9.97], [3.27, 4.49, 8.07], [8.18, 5.92, 10.53], [2.49, 14.11, 10.6], [7.89, 14.01, 13.14], [4.84, 1.16, 12.4], [5.14, 9.76, 13.74], [11.36, 2.57, 8.4]], "Te": [[13.85, 2.03, 3.05], [0.7, 7.75, 4.13], [8.9, 7.22, 4.58], [5.91, 2.61, 6.43], [2.12, 2.57, 5.45], [6.87, 7.5, 8.09], [3.09, 10.83, 2.3], [9.42, 2.74, 1.93], [5.36, 2.64, 2.35], [13.47, 1.59, 0.39], [5.07, 9.74, 8.38], [12.3, 3.04, 11.71], [6.49, 5.88, 4.84], [14.26, 5.54, 2.65], [4.2, 8.6, 5.64], [7.04, 10.14, 4.83], [2.65, 2.96, 2.75], [10.58, 0.3, 1.28], [6.3, 5.19, 2.16], [10.41, 5.33, 6.44], [8.85, 11.93, 3.78], [11.71, 8.89, 5.28], [3.18, 7.69, 3.0], [5.2, 12.33, 4.41], [0.76, 14.08, 4.23], [2.89, 13.82, 2.58], [2.88, 11.05, 5.48]]}}, "density": {"method": "The volume that VASP's r²SCAN+rVV10 gave after the learned potential's quench.", "known_error": "It was about 4% under the measured density in 32 chalcogenide glasses and films.", "g_per_cm3": 3.2}, "thermal_conductivity": {"method": "Calculated by the harmonic theory of Allen and Feldman, in r²SCAN+rVV10 without spin, by our plane-wave PAW DFT code. That relaxed the cell's atoms again at its volume, to 0.003 eV/Å, and found its force constants by perturbation theory, at 300 eV and Γ. They were interpolated to 4×4×4 wavevectors. The long-ranged forces of the Born charges are left out in this cell, and the levels there are smeared by 0.05 eV. A mode's diffusivity sums its couplings to the others by the heat flux, and we gave that sum's delta function a Gaussian's standard deviation of 0.56 meV, which is four spacings of the lower half of the modes. The modes have Bose–Einstein statistics, and the structure is frozen at every temperature. Anharmonicity, the long free paths of sound waves, any electrons' heat and a film's interfaces are left out.", "known_error": "It usually reads low, and it failed its check on changes. For about 35 chalcogenide glasses and films at room temperature, it gave a median of about 0.75 of the measured value, and 0.6 to 1.15 for eight in ten. Most bulk selenides read about 0.7, as did Ge₂Sb₂Te₅, the best-measured film, while one laboratory's films and two Te-rich glasses mostly read high. It followed the changes among bulk Ge–Ga–Se glasses, but among like tellurides it did worse than assuming none. Other temperatures are unchecked, and many such glasses soften or crystallise below 600 K.", "at_300_k_w_per_m_k": 0.141, "along_x_y_and_z_at_300_k_w_per_m_k": [0.134, 0.165, 0.124], "by_temperature_w_per_m_k": {"100 K": 0.121, "150 K": 0.131, "200 K": 0.136, "250 K": 0.139, "300 K": 0.141, "400 K": 0.143, "500 K": 0.145, "600 K": 0.145}, "notes_on_the_results": {"cautions": ["Its response to a field was very uneven, or off by over 10% by the program's estimate, so it was run again without the field."]}}, "run_times": ["r²SCAN+rVV10 relaxation, perturbation theory with a field and Allen–Feldman sums in our DFT code (100 atoms): 591 s on 16 vCPUs (AMD EPYC).", "r²SCAN+rVV10 relaxation, perturbation theory and Allen–Feldman sums in our DFT code (100 atoms): 579 s on 16 vCPUs (AMD EPYC)."]}